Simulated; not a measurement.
{"formula": "TlBiCr2O8", "space_group": "P-3", "property": "spin–orbit splittings at the band edges", "method": {"name": "r²SCAN with spin–orbit coupling", "program": "dft", "known_error": "In our tests on 11 semiconductors with no atom heavier than tellurium, r²SCAN's split-off energies were typically 5% under the measured ones (in Carrier and Wei, arXiv:cond-mat/0403409), while its gaps are usually too narrow, and its spin splittings have had only one test against measurement (Sakano et al., arXiv:1205.3005)."}, "notes": ["The bands, and so the gap, were made self-consistent with spin–orbit coupling, with no atom moved.", "The crystal has an inversion, which with time reversal keeps every level twofold, so no band's spins are split.", "The remaining notes are on the crystal's structure and ground state.", "With spin–orbit coupling a gap in r²SCAN is usually too narrow, so it needn't be nearer the real one than the gap without."], "values": {"r²SCAN_gap_without_the_coupling_eV": 2.23, "r²SCAN_gap_with_the_coupling_eV": 2.11, "valence_top_at": "Γ", "conduction_bottom_at": "M", "valence_spin_splitting_meV": 0, "valence_spin_splitting_coefficient_α_eV_Å": 0, "conduction_spin_splitting_meV": 0, "conduction_spin_splitting_coefficient_α_eV_Å": 0}, "structure": {"cell": {"a": 5.436, "c": 8.003}, "sites": [["Tl", "1a", 0, 0, 0], ["Bi", "1b", 0, 0, 0.5], ["Cr", "2d", "1/3", "2/3", 0.2486], ["O", "2d", "1/3", "2/3", 0.0489], ["O", "6g", 0.0712, 0.3571, 0.3159]], "relaxed_in": "r²SCAN", "starting_structure": "a calculated one from the Alexandria database"}, "ground_state": {"method": "r²SCAN", "program": "dft", "energy_above_hull_meV_per_atom": 0, "magnetic_order": "none"}, "notes_on_the_results": {"notes": ["Without the coupling, neither edge is a threefold level that lies clear of the other bands, so no split-off energy is given.", "The remaining notes are on the crystal's structure and ground state.", "Without spin–orbit coupling, a wide gap in r²SCAN of an oxide of Bi is typically within about 10% of the measured edge of absorption."]}, "run_times": {"this_property": ["r²SCAN+SOC single point with band energies (12 atoms, 48 k-points, with a search for the band edges over many further k-points): 22 s on 16 vCPUs (Intel Xeon)."]}}